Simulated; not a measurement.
{"formula": "CoTeO3", "space_group": "Pnma", "property": "dielectric response", "method": {"name": "r²SCAN+U (U = 2.3 eV on Co) finite displacements for the vibrations and the Born charges, by forces and Berry phases, and HSE06 perturbation theory for the electronic permittivity, at 0 K, in its magnetic order", "program": "dft", "known_error": "In our tests of this method on magnetic insulators in which HSE06 gave a value, most of them with a U, the electronic permittivity was typically 5% from the measured one (12 crystals, whose mean errors reached 10%), and the static one typically 7% (15, many measured at room temperature, whose mean errors reached 21%)."}, "notes": ["Perturbation theory here doesn't take r²SCAN with spin, so the electronic permittivity is HSE06's, on the same structure.", "The indices and the reflectance, at normal incidence, hold well below the gap and above the vibrations, and the polarisability is by Clausius and Mossotti's relation. A single permittivity is a mean over directions, and the single index and the reflectance follow from the mean electronic permittivity. The principal indices are listed lowest first, and the birefringence is their spread.", "Tensors have x along a and y in the plane of a and b, and a Born tensor is that of the atom at its site's listed position, with a row for each direction of the field. An element's sites are numbered in the structure's order.", "The listed frequencies are harmonic, at Γ and transverse, with each degenerate set given once. Stability away from Γ wasn't calculated.", "The values leave out spin–orbit coupling.", "The remaining notes are on the crystal's structure and ground state.", "In our tests on oxides, the gap in r²SCAN with a U missed measured ones by 0.5 eV on average, and was about as often too wide as too narrow.", "r²SCAN+U can choose the wrong magnetic order, or give one to a crystal that really has none."], "values": {"static_permittivity": 16.2, "electronic_permittivity": 4.84, "ionic_permittivity": 11.3, "refractive_index": 2.2, "principal_refractive_indices": [2.121, 2.197, 2.275], "birefringence": 0.154, "reflectance_below_the_gap": 0.14, "electronic_polarisability_Å3_per_formula_unit": 8.14, "static_permittivity_tensor": [[12.2, 0, 0], [0, 22.8, 0], [0, 0, 13.5]], "electronic_permittivity_tensor": [[4.5, 0, 0], [0, 5.18, 0], [0, 0, 4.83]], "born_charges_e": [{"site": "Co", "mean": 2.4, "tensor": [[2.64, -0.06, 0.3], [0.11, 2.26, 0.11], [-0.16, -0.5, 2.31]]}, {"site": "Te", "mean": 4.27, "tensor": [[3.6, 0, 0.28], [0, 5.2, 0], [0.52, 0, 4.01]]}, {"site": "O1", "mean": -2.12, "tensor": [[-1.56, 0, -0.21], [0, -1.87, 0], [-0.57, 0, -2.93]]}, {"site": "O2", "mean": -2.28, "tensor": [[-2.34, 0.19, -0.12], [0.71, -2.79, 0.06], [-0.44, 0.24, -1.7]]}], "infrared_active_frequencies_cm-1": [85, 104, 125, 150, 167, 181, 201, 208, 217, 219, 237, 238, 273, 277, 308, 321, 347, 385, 389, 441, 573, 599, 622, 669, 701], "permittivity_that_each_adds": [0.7, 0.07, 0.6, 2.27, 0.12, 0.19, 0.27, 0.39, 1.62, 0.72, 0.25, 0.0, 0.61, 0.16, 0.57, 0.09, 0.45, 0.37, 0.13, 0.51, 0.5, 0.51, 0.0, 0.21, 0.01], "other_optical_frequencies_cm-1": [100, 119, 131, 137, 143, 145, 163, 164, 168, 184, 210, 233, 240, 251, 271, 286, 295, 300, 341, 380, 387, 401, 428, 432, 436, 570, 591, 603, 606, 639, 659, 659], "highest_polar_longitudinal_frequency_cm-1": 733}, "structure": {"cell": {"a": 6.026, "b": 7.54, "c": 5.352}, "sites": [["Co", "4a", 0, 0, 0], ["Te", "4c", 0.0099, 0.25, 0.4867], ["O", "4c", 0.4488, 0.25, 0.6635], ["O", "8d", 0.1837, 0.565, 0.6331]], "relaxed_in": "r²SCAN+U (U = 2.3 eV on Co)", "starting_structure": "a calculated one from the Materials Project"}, "ground_state": {"method": "r²SCAN+U", "program": "dft", "energy_above_hull_meV_per_atom": 41, "magnetic_order": "antiferromagnetic"}, "notes_on_the_results": {"notes": ["Of the 11.3 that the ions add to the mean permittivity, 2.27 comes from the vibration at 150 cm⁻¹ (kinetic energy 66% Co and 28% O) and 1.62 from that at 217 cm⁻¹ (62% O and 35% Co). The lowest vibration that adds 0.1 or more is at 85 cm⁻¹ (48% Te, 42% Co and 10% O), and adds 0.70. The polar vibrations' mean frequency, weighted by what each adds and taken over inverse squares, is 179 cm⁻¹.", "The lowest optical vibration's kinetic energy is 48% Te, 42% Co and 10% O, and the highest one's 93% O.", "The structure's symmetry forbids piezoelectricity.", "For comparison, the crystal was relaxed again and calculated wholly in PBEsol, with a U of 3.32 eV on Co. Its volume there is 3.5% smaller. That gives a mean electronic permittivity of 6.34 and a static one of 23.2, with the lowest vibration at 91 cm⁻¹. That relaxation, and any run in PBEsol with phonons or Berry phases, count in this record's times, but not in its values."]}, "run_times": {"this_property": ["r²SCAN+U finite-difference Γ-point phonons with their ground state (20 atoms, 72 k-points, spin-polarised): 36 min on 16 vCPUs (AMD EPYC).", "r²SCAN+U single point with Berry-phase polarisation, 18 runs (20 atoms, 120 k-points, spin-polarised): 94 s to 3.8 min each on 16 vCPUs (AMD EPYC), summing to 52 min.", "HSE06 single point (20 atoms, 24 k-points, spin-polarised): 4.8 min on 16 vCPUs (AMD EPYC).", "HSE06 DFPT permittivity and Born charges with their ground state (20 atoms, 24 k-points, spin-polarised): 16 min on 32 vCPUs (AMD EPYC).", "PBEsol+U single point, 4 runs (20 atoms, spin-polarised): from 11 s (24 k-points, light settings) to 25 s (36 k-points) on 4 vCPUs (AMD EPYC), summing to 62 s.", "PBEsol+U single point (20 atoms, 160 k-points, spin-polarised): 16 s on 16 vCPUs (AMD EPYC).", "PBEsol+U search for the lowest filling of the orbitals, 2 runs (20 atoms, 12 k-points, spin-polarised, light settings): 15 to 90 s each on 4 vCPUs (AMD EPYC).", "PBEsol+U relaxation (20 atoms, 36 k-points, spin-polarised, 9 steps): 25 s on 16 vCPUs (AMD EPYC).", "PBEsol+U single point with band energies, 4 runs (20 atoms, 160 k-points, spin-polarised): from 17 s (bands at 25 k-points) to 26 s (bands at 100 k-points) on 16 vCPUs (AMD EPYC), summing to 78 s.", "PBEsol+U DFPT Γ-point phonons, permittivity and Born charges with their ground state (20 atoms, 72 k-points, 288-point k-mesh for the field's response in a reduced basis, spin-polarised): 51 min on 16 vCPUs (AMD EPYC).", "Together these used 48 vCPU-hours."]}}